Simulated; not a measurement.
{"material": "amorphous As₂₁Ge₅Te₇₄", "nominal_atomic_percent": {"As": 21.0, "Ge": 5.0, "Te": 74.0}, "how_its_cells_were_made": "A learned potential (a NEP) cooled 6 melts of about 100 atoms (starting temperature 1200 K) at 0.7 K/ps, under 0.3 GPa, and another, PET-MAD, annealed them. VASP, in r²SCAN+rVV10 without spin, then relaxed each glass's atoms and volume at 0 K. The melts were cooled under a load, which was chosen to bring six trial glasses near their measured densities. So fast a quench leaves more disorder than a real glass has, and the composition may really crystallise or unmix.", "cell": "Number 2 of 6. One cell's values scatter about the glass's.", "atoms_in_the_cell": {"As": 22, "Ge": 5, "Te": 76}, "structure": {"method": "A learned potential's quench, last relaxed in r²SCAN+rVV10 by our DFT code.", "cubic_cell_side_angstrom": 15.24, "positions_angstrom": {"As": [[15.16, 12.21, 12.7], [7.74, 6.75, 14.53], [5.18, 14.34, 8.41], [14.36, 3.81, 12.43], [12.98, 11.16, 1.72], [14.51, 2.82, 6.33], [7.09, 0.06, 0.01], [14.83, 6.25, 12.51], [12.53, 6.86, 11.69], [6.51, 6.67, 3.23], [8.32, 12.0, 7.83], [5.41, 6.19, 0.01], [6.54, 12.0, 6.1], [4.65, 12.06, 7.72], [9.58, 12.52, 15.03], [14.38, 2.0, 3.94], [2.54, 2.01, 2.79], [1.52, 13.92, 13.45], [6.67, 8.6, 4.77], [0.24, 12.69, 7.81], [0.84, 3.73, 3.25], [10.91, 3.98, 11.11]], "Ge": [[10.49, 3.4, 7.26], [5.24, 0.08, 3.96], [13.55, 14.65, 0.52], [11.9, 10.01, 3.71], [13.47, 10.14, 9.6]], "Te": [[4.12, 13.76, 2.24], [7.59, 5.28, 12.36], [2.95, 12.85, 5.85], [9.27, 0.01, 2.69], [7.03, 14.55, 5.73], [8.2, 12.83, 12.82], [2.19, 5.9, 10.41], [8.27, 3.08, 5.81], [3.57, 10.75, 4.08], [7.48, 13.8, 9.57], [14.82, 8.47, 1.35], [14.0, 12.36, 5.44], [3.64, 6.63, 13.38], [13.27, 3.31, 10.09], [4.37, 3.79, 1.84], [7.21, 12.85, 1.08], [0.18, 11.12, 2.63], [4.56, 0.19, 14.58], [3.72, 4.18, 8.88], [5.02, 1.25, 11.97], [2.48, 8.48, 5.25], [5.51, 7.96, 11.44], [5.55, 5.91, 7.63], [4.86, 4.92, 4.38], [10.9, 1.02, 8.25], [7.48, 9.7, 8.81], [3.42, 14.26, 10.48], [6.91, 1.54, 2.28], [9.71, 11.27, 4.4], [9.47, 1.75, 10.78], [1.25, 4.47, 5.77], [9.45, 5.65, 4.59], [2.61, 0.48, 7.98], [15.13, 0.07, 7.71], [2.82, 11.02, 0.22], [1.44, 2.77, 11.72], [10.49, 2.02, 14.52], [14.07, 5.92, 15.05], [9.93, 5.23, 9.04], [12.9, 12.95, 13.89], [12.82, 9.47, 12.03], [1.73, 5.24, 0.15], [8.21, 9.51, 2.76], [0.93, 10.03, 13.8], [4.99, 11.53, 13.62], [8.51, 7.57, 6.4], [13.7, 9.53, 5.62], [11.09, 7.64, 2.85], [0.65, 15.11, 3.89], [0.89, 14.46, 0.85], [11.46, 12.93, 6.64], [10.06, 9.95, 14.95], [13.78, 6.8, 3.38], [0.56, 9.31, 8.76], [12.25, 13.64, 2.54], [12.48, 4.47, 5.87], [10.4, 12.81, 11.1], [11.33, 6.49, 13.95], [13.68, 12.74, 9.68], [7.78, 9.05, 13.32], [4.92, 8.14, 1.68], [13.18, 1.93, 15.23], [9.8, 9.5, 10.37], [3.89, 8.24, 7.59], [0.14, 0.3, 11.89], [12.06, 0.27, 5.65], [1.38, 2.36, 0.23], [6.38, 3.19, 13.77], [11.42, 0.05, 12.03], [4.22, 10.45, 11.29], [6.78, 2.99, 8.12], [3.8, 1.76, 5.37], [9.87, 3.98, 1.17], [11.49, 9.49, 7.98], [15.1, 6.62, 8.99], [10.71, 2.29, 3.29]]}}, "density": {"method": "The volume that VASP's r²SCAN+rVV10 gave after the learned potential's quench.", "known_error": "It was about 4% under the measured density in 32 chalcogenide glasses and films.", "g_per_cm3": 5.49}, "thermal_conductivity": {"method": "Calculated by the harmonic theory of Allen and Feldman, in r²SCAN+rVV10 without spin, by our plane-wave PAW DFT code. That relaxed the cell's atoms again at its volume, to 0.003 eV/Å, and found its force constants by perturbation theory, at 300 eV and Γ. They were interpolated to 4×4×4 wavevectors. The long-ranged forces of the Born charges are left out in this cell, where the filled and empty levels at that k-point, which may be a defect's, lie within 0.5 eV, and the levels there are smeared by 0.05 eV. A mode's diffusivity sums its couplings to the others by the heat flux, and we gave that sum's delta function a Gaussian's standard deviation of 0.26 meV, which is four spacings of the lower half of the modes. The modes have Bose–Einstein statistics, and the structure is frozen at every temperature. Anharmonicity, the long free paths of sound waves, any electrons' heat and a film's interfaces are left out.", "known_error": "It usually reads low, and it failed its check on changes. For about 35 chalcogenide glasses and films at room temperature, it gave a median of about 0.75 of the measured value, and 0.6 to 1.15 for eight in ten. Most bulk selenides read about 0.7, as did Ge₂Sb₂Te₅, the best-measured film, while one laboratory's films and two Te-rich glasses mostly read high. It followed the changes among bulk Ge–Ga–Se glasses, but among like tellurides it did worse than assuming none. Other temperatures are unchecked, and many such glasses soften or crystallise below 600 K.", "at_300_k_w_per_m_k": 0.127, "along_x_y_and_z_at_300_k_w_per_m_k": [0.127, 0.124, 0.129], "by_temperature_w_per_m_k": {"100 K": 0.12, "150 K": 0.124, "200 K": 0.125, "250 K": 0.126, "300 K": 0.127, "400 K": 0.127, "500 K": 0.127, "600 K": 0.127}}, "run_times": ["r²SCAN+rVV10 relaxation, perturbation theory and Allen–Feldman sums in our DFT code (103 atoms): 3,596 s on 16 vCPUs (AMD EPYC)."]}